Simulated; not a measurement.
{"series": "Loss of CO from M(CO)4 as a neutral molecule, in the gas", "what_changes": "the central atom, M", "about": "These values are gathered from the members' own records, and the series may have further members that aren't given here. A pair of members is compared in the methods that have both. The methods disagree on it if two put it in opposite orders, each by more than any stated margin, and it's otherwise too close to tell if one is within that margin. Signs are counted likewise. A percentage is null where the mean size is within the margin. Agreement between methods doesn't show that they're right.", "quantities": [{"quantity": "the reaction's enthalpy at 298 K, in kJ/mol", "methods_and_checks": ["Single points, in Gaussian bases, on PBE0-D3(BJ) structures, with shared vibrational and spin–orbit terms. CCSD(T) is in a triple-zeta basis, with MP2's correction to quadruple zeta. A member may never have been made. The check that follows covers only the members that are marked as within it. On 25 measured binding enthalpies of neutral ligands (mostly CO on transition metals, and amines and ethers on group 13), ωB97M-V is off by a mean of 13 kJ/mol (12%), and misses the marks that were set beforehand."], "members": [{"member": "Cr(CO)4", "note": "It's within the check. ωB97M-V's reaction energy is 63 kJ/mol below CCSD(T)'s 200 (both electronic), so the main value is unsure. The methods disagree on the spin of Cr(CO)3: the singlet is lower in r²SCAN-D4 and ωB97M(2). Every value is for the quintet. Its own record has more doubts.", "ωB97M-V": 125.5, "PBE0-D3(BJ)": 150.7, "r²SCAN-D4": 198.2, "ωB97M(2)": 256.7, "CCSD(T)": 188.3}, {"member": "W(CO)4", "note": "It's within the check.", "ωB97M-V": 175.7, "PBE0-D3(BJ)": 197.7, "r²SCAN-D4": 204.9, "ωB97M(2)": 184.6, "CCSD(T)": 172.4}, {"member": "Mn(CO)4", "note": "It's within the check. Without the double hybrid the functionals' values of the reaction energy still span 63 kJ/mol, and no CCSD(T) decides between them. In ωB97M-V the quartet of Mn(CO)4 is only 8 kJ/mol higher, which is too little to be sure of its spin. The methods disagree on the spin of Mn(CO)3: the broken-symmetry doublet (a mixture of spins, with ⟨S²⟩ = 0.92 in ωB97M-V) is lower in ωB97M(2). Every value is for the quartet. Its own record has more doubts.", "ωB97M-V": 103.0, "PBE0-D3(BJ)": 128.5, "r²SCAN-D4": 165.5, "ωB97M(2)": 203.1}, {"member": "Re(CO)4", "note": "The DFT code warned of Re(CO)4 in CCSD(T) (reference not lowest), so that method's value is less sure.", "ωB97M-V": 196.6, "PBE0-D3(BJ)": 217.0, "r²SCAN-D4": 221.7, "ωB97M(2)": 205.2, "CCSD(T)": 191.6}, {"member": "Fe(CO)4", "note": "It's within the check. ωB97M-V's reaction energy is 34 kJ/mol below CCSD(T)'s 165 (both electronic), so the main value is unsure. The methods disagree on the spin of Fe(CO)4: the singlet is lower in ωB97M(2). Every value is for the triplet. CCSD(T) is unsure for Fe(CO)4, whose T1 diagnostic is 0.046. CCSD(T) is unsure for Fe(CO)3, whose T1 diagnostic is 0.051.", "ωB97M-V": 123.8, "PBE0-D3(BJ)": 141.5, "r²SCAN-D4": 164.9, "ωB97M(2)": 193.3, "CCSD(T)": 157.9}, {"member": "Ru(CO)4", "note": "It's within the check.", "ωB97M-V": 157.5, "PBE0-D3(BJ)": 178.1, "r²SCAN-D4": 184.9, "ωB97M(2)": 171.1, "CCSD(T)": 162.2}, {"member": "Os(CO)4", "note": "It's within the check.", "ωB97M-V": 196.1, "PBE0-D3(BJ)": 221.6, "r²SCAN-D4": 230.4, "ωB97M(2)": 206.6, "CCSD(T)": 194.1}, {"member": "Co(CO)4", "note": "It's within the check. ωB97M-V's reaction energy is 36 kJ/mol below CCSD(T)'s 147 (both electronic), so the main value is unsure. Its own record has more doubts.", "ωB97M-V": 104.3, "PBE0-D3(BJ)": 124.0, "r²SCAN-D4": 154.0, "ωB97M(2)": 194.0, "CCSD(T)": 140.6}, {"member": "Rh(CO)4", "ωB97M-V": 80.3, "PBE0-D3(BJ)": 103.8, "r²SCAN-D4": 116.7, "ωB97M(2)": 95.2, "CCSD(T)": 84.3}, {"member": "Ir(CO)4", "ωB97M-V": 123.0, "PBE0-D3(BJ)": 147.0, "r²SCAN-D4": 152.8, "ωB97M(2)": 129.2, "CCSD(T)": 116.1}, {"member": "Ni(CO)4", "note": "It's within the check. ωB97M-V's reaction energy is 29 kJ/mol below CCSD(T)'s 131 (both electronic), so the main value is unsure. The DFT code warned of Ni(CO)4 in CCSD(T) (failed full ci check), so that method's value is less sure. ", "ωB97M-V": 95.4, "PBE0-D3(BJ)": 111.9, "r²SCAN-D4": 137.7, "ωB97M(2)": 157.2, "CCSD(T)": 124.8}, {"member": "Pd(CO)4", "ωB97M-V": 33.9, "PBE0-D3(BJ)": 46.4, "r²SCAN-D4": 58.8, "ωB97M(2)": 51.6, "CCSD(T)": 42.4}, {"member": "Pt(CO)4", "ωB97M-V": 46.6, "PBE0-D3(BJ)": 63.1, "r²SCAN-D4": 71.3, "ωB97M(2)": 59.9, "CCSD(T)": 45.8}], "agreement": {"margin": 4.0, "all methods": {"on_each_member's_sign": {"agree": 13, "disagree": 0}, "on_each_pair's_order": {"agree": 55, "disagree": 15, "too_close_to_tell": 8}}, "PBE0-D3(BJ) against ωB97M-V": {"on_each_member's_sign": {"agree": 13, "disagree": 0}, "on_each_pair's_order": {"agree": 73, "disagree": 0, "too_close_to_tell": 5}, "mean_difference": 20.7, "mean_absolute_difference_as_percent_of_the_mean_size": 17.3, "mean_absolute_difference_in_changes_between_members_as_percent_of_their_mean_size": 7.9}, "r²SCAN-D4 against ωB97M-V": {"on_each_member's_sign": {"agree": 13, "disagree": 0}, "on_each_pair's_order": {"agree": 69, "disagree": 2, "too_close_to_tell": 7}, "mean_difference": 38.5, "mean_absolute_difference_as_percent_of_the_mean_size": 32.0, "mean_absolute_difference_in_changes_between_members_as_percent_of_their_mean_size": 27.6}, "ωB97M(2) against ωB97M-V": {"on_each_member's_sign": {"agree": 13, "disagree": 0}, "on_each_pair's_order": {"agree": 56, "disagree": 14, "too_close_to_tell": 8}, "mean_difference": 42.0, "mean_absolute_difference_as_percent_of_the_mean_size": 35.0, "mean_absolute_difference_in_changes_between_members_as_percent_of_their_mean_size": 76.8}, "CCSD(T) against ωB97M-V": {"on_each_member's_sign": {"agree": 12, "disagree": 0}, "on_each_pair's_order": {"agree": 56, "disagree": 4, "too_close_to_tell": 6}, "mean_difference": 13.5, "mean_absolute_difference_as_percent_of_the_mean_size": 13.6, "mean_absolute_difference_in_changes_between_members_as_percent_of_their_mean_size": 38.0}}}, {"quantity": "the length of the bond that breaks, in Å", "methods_and_checks": ["Relaxed in PBE0-D3(BJ), in the DFT code. On 33 measured gas-phase bond lengths, PBE0-D3(BJ) is off by a mean of 0.009 Å (0.5%), and passes the marks that were set beforehand."], "members": [{"member": "Cr(CO)4", "PBE0-D3(BJ)": 1.89}, {"member": "W(CO)4", "PBE0-D3(BJ)": 2.03}, {"member": "Mn(CO)4", "PBE0-D3(BJ)": 1.845}, {"member": "Re(CO)4", "PBE0-D3(BJ)": 1.987}, {"member": "Fe(CO)4", "PBE0-D3(BJ)": 1.844}, {"member": "Ru(CO)4", "PBE0-D3(BJ)": 1.939}, {"member": "Os(CO)4", "PBE0-D3(BJ)": 1.922}, {"member": "Co(CO)4", "PBE0-D3(BJ)": 1.819}, {"member": "Rh(CO)4", "PBE0-D3(BJ)": 1.929}, {"member": "Ir(CO)4", "PBE0-D3(BJ)": 1.915}, {"member": "Ni(CO)4", "PBE0-D3(BJ)": 1.805}, {"member": "Pd(CO)4", "PBE0-D3(BJ)": 2.001}, {"member": "Pt(CO)4", "PBE0-D3(BJ)": 1.951}]}]}